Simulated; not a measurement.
{"formula": "LiAl", "space_group": "Fd-3m", "property": "relaxed structure and ground state", "method": {"name": "PBE0", "program": "dft", "in_general": "The crystal is relaxed with density functional theory in a plane-wave PAW code, using PBE0, a hybrid functional with a quarter of exact exchange, with spin. DFT starts from a learned potential's guess (PET-MAD or PET-OMat) where that lies near the starting structure, and from the starting structure too where the guess goes far. A few collinear magnetic orders are tried wherever a moment survives, and the relaxation keeps the starting symmetry unless such an order lowers it. All this is at 0 K, for perfectly ordered crystals, without zero-point energy, spin–orbit coupling, a Hubbard U or long-range dispersion forces. Here r²SCAN relaxes each crystal first and searches its magnetic orders. PBE0 then relaxes it again on a coarser k-mesh, and its energy is corrected to the usual mesh by the change that r²SCAN shows between the two. In HSE06, where we tested it, that leaves an error of about 2 meV per atom in an insulator, and up to 20 in a metal. Where both functionals give a crystal no moments and a gap of over 0.15 eV, and r²SCAN shows that the coarser mesh displaces its structure, that is corrected in the same way."}, "notes": ["PBE0 began from r²SCAN's result, and ran on a coarser k-mesh. Its energy is corrected to the usual mesh by the change that r²SCAN shows between the two, which in a metal leaves it uncertain by 5 to 20 meV per atom."], "values": {"volume_Å3_per_atom": 15.82, "density_g_per_cm3": 1.78, "formation_energy_eV_per_atom": -0.23, "band_gap_eV": 0.0, "magnetic_order": "none"}, "structure": {"origin_choice": 2, "cell": {"a": 6.326}, "sites": [["Li", "8a", 0.125, 0.125, 0.125], ["Al", "8b", 0.375, 0.375, 0.375]], "relaxed_in": "PBE0", "starting_structure": "a calculated one from the Materials Project", "before_relaxation": {"space_group": "Fd-3m", "origin_choice": 2, "cell": {"a": 6.327}, "sites": [["Li", "8a", 0.125, 0.125, 0.125], ["Al", "8b", 0.375, 0.375, 0.375]]}}, "notes_on_the_results": {"notes": ["Relaxed LiAl: space group Fd-3m, 4 atoms in the primitive cell, 15.82 Å³ per atom, 1.78 g/cm³", "Neighbours: Li has 4 Li at 2.74 Å and 10 Al (4 at 2.74 and 6 at 3.16 Å). Al has 4 Al at 2.74 Å and 10 Li (4 at 2.74 and 6 at 3.16 Å).", "Formation energy: −0.230 eV per atom, from bcc Li (space group Im-3m) and fcc Al (space group Fm-3m).", "Magnetism: no moments.", "r²SCAN had relaxed the crystal to 15.95 Å³ per atom.", "Band gap (PBE0): none, so it is a metal."]}, "run_times": {"this_calculation": ["r²SCAN single point, 5 runs (4 atoms): from 3 s (8×8×8 k-mesh, light settings) to 12 s (15×15×15 k-mesh) on 4 vCPUs, summing to 33 s.", "r²SCAN relaxation, 2 runs (4 atoms, 4 steps): 3 s (9×9×9 k-mesh) and 4 s (15×15×15 k-mesh) on 4 vCPUs (AMD EPYC).", "PBE0 relaxation (4 atoms, 7×7×7 k-mesh, 4 steps): 61 s on 16 vCPUs (Intel Xeon).", "Together these used 19 vCPU-minutes."]}}